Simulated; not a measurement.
{"formula": "LiNd6O4(BO3)3F2", "space_group": "C2/c", "property": "relaxed structure and formation energy", "method": {"name": "r²SCAN", "program": "our DFT code", "known_error": "On compounds of trivalent lanthanides with 4f in the core in our tests, it missed measured volumes by 1.5% and five formation enthalpies by 0.1 eV per atom on average. Its competing phases and elements may have used any of our builds. Put on one zero, their energies agreed within 0.13 meV per atom in nine of ten, but about one magnetic run in fifty ended in another state."}, "notes": ["A learned potential took the relaxation's first steps, and DFT finished it. No distortion of lower symmetry was looked for, except any that an order of spins or orbitals brings, so the crystal may be unstable against one.", "The hull is built from a list of measured and predicted phases of these elements, in the same method. Most of those were relaxed by a learned potential and then loosely by DFT, which in a few left the potential's cell as it was.", "A label such as Nd1 counts that element's sites, in the structure's order.", "Our list of phases has no other structure of this formula, so none was compared.", "Nd is calculated as trivalent, with its 4f electrons held in the core, so their moment and levels are left out. Its PAW file is pslibrary's, regenerated with an added f projector that was set by agreement with VASP.", "Holding 4f in the core leaves false steps in formation energy from one lanthanide to the next. In our tests against measurement, and relative to La₂O₃, the sesquioxides in plain r²SCAN are bound too weakly by 0.4 eV for each Pr, 0.25 for Nd and 0.1 for Sm, and too strongly by up to 0.1 for Tb to Er and 0.2 for Tm. Gd's and Lu's, with 4f in the valence, are 0.15 and 0.2 too weak on that scale. The steps are smaller in alloys. The energy above the hull mostly cancels these steps. A frozen 4f shell overstates the lanthanides' contraction. In our r²SCAN tests against measured cells, insulators' volumes were typically 2% too large with Pr or Nd and 1 to 2% too small with Dy to Tm, against 0.5% too large with Y, La or Lu.", "The gap in r²SCAN is usually too narrow, but the 4f levels that are left out, above all Pr's and Tb's, can really lie inside a wide gap, and make the real one narrower still."], "values": {"formation_energy_eV_per_atom": -3.454, "energy_above_hull_meV_per_atom": 0, "band_gap_eV": 4.84, "gap_is_direct": false, "least_direct_gap_eV": 4.9, "density_g_per_cm3": 5.81, "volume_Å3_per_atom": 13.16, "magnetic_order_without_4f_moments": "none", "dimensions_of_bonding": 3, "is_polar": false, "nearest_neighbours_Å": {"B–O": 1.35, "Li–O": 2.01, "Nd–O": 2.36, "Nd–F": 2.44}, "neighbours": {"Li": "6 O (2 at 2.01, 2 at 2.16 and 2 at 2.40 Å) [distorted LiO₆ trigonal prism]", "Nd1": "7 O (6 at 2.36 to 2.48 and 1 at 2.94 Å) and 1 F at 2.53 Å", "Nd2": "6 O at 2.38 to 2.59 Å and 2 F at 2.44 and 2.77 Å", "Nd3": "6 O at 2.36 to 2.47 Å and 1 F at 2.47 Å [1 more O at 3.31 Å]", "B1 and B2": "3 O at 1.35 to 1.39 Å", "O1 and O6": "1 B at 1.35 to 1.36 Å and 2 Nd at 2.38 to 2.44 Å", "O2": "1 B at 1.39 Å, 1 Li at 2.16 Å and 3 Nd (1 at 2.45, 1 at 2.47 and 1 at 2.94 Å)", "O3": "1 B at 1.37 Å, 1 Li at 2.01 Å and 2 Nd at 2.45 and 2.47 Å", "O4 and O7": "4 Nd at 2.36 to 2.47 Å", "O5": "1 B at 1.39 Å, 1 Li at 2.40 Å and 3 Nd (1 at 2.46, 1 at 2.48 and 1 at 2.59 Å)", "F": "4 Nd at 2.44 to 2.77 Å"}, "shortest_distances_of_other_pairs_Å": {"Li–B": 2.49, "Nd–B": 2.9, "Li–Nd": 3.3, "Nd–Nd": 3.73}, "lowest_mixture_of_other_formulas": [{"formula": "NdBO3", "space_group": "Pnma", "share_of_atoms": 0.533, "formation_energy_eV_per_atom": -3.294, "structure_is_from": "the Materials Project"}, {"formula": "NdOF", "space_group": "R-3m", "share_of_atoms": 0.24, "formation_energy_eV_per_atom": -4.089, "structure_is_from": "the Materials Project"}, {"formula": "Nd2O3", "space_group": "Ia-3", "share_of_atoms": 0.133, "formation_energy_eV_per_atom": -3.616, "structure_is_from": "the Materials Project"}, {"formula": "Li3BO3", "space_group": "P2_1/c", "share_of_atoms": 0.093, "formation_energy_eV_per_atom": -2.42, "structure_is_from": "the Materials Project"}], "energy_above_that_mixture_meV_per_atom": -8}, "structure": {"cell": {"a": 12.135, "b": 6.966, "c": 16.102, "beta": 104.74}, "sites": [["Li", "4e", 0, 0.0729, 0.25], ["Nd", "8f", 0.0485, 0.4275, 0.4007], ["Nd", "8f", 0.1359, 0.1003, 0.6128], ["Nd", "8f", 0.2173, 0.0846, 0.9057], ["B", "4e", 0, 0.7156, 0.25], ["B", "8f", 0.1778, 0.2623, 0.2491], ["O", "4e", 0, 0.5214, 0.25], ["O", "8f", 0.0236, 0.1843, 0.8271], ["O", "8f", 0.0952, 0.1981, 0.1796], ["O", "8f", 0.1047, 0.4216, 0.5595], ["O", "8f", 0.17, 0.2266, 0.3326], ["O", "8f", 0.229, 0.1406, 0.7607], ["O", "8f", 0.2307, 0.4157, 0.9388], ["F", "8f", 0.0682, 0.0861, 0.4566]], "relaxed_in": "r²SCAN", "before_relaxation": {"source": "a calculated one from the Materials Project", "space_group": "C2/c", "cell": {"a": 12.174, "b": 7.006, "c": 16.191, "beta": 104.63}, "sites": [["Li", "4e", 0, 0.0809, 0.25], ["Nd", "8f", 0.049, 0.4299, 0.4006], ["Nd", "8f", 0.1335, 0.0976, 0.6111], ["Nd", "8f", 0.2193, 0.0861, 0.9043], ["B", "4e", 0, 0.7144, 0.25], ["B", "8f", 0.1806, 0.2656, 0.2491], ["O", "4e", 0, 0.5193, 0.25], ["O", "8f", 0.0244, 0.1864, 0.8274], ["O", "8f", 0.1002, 0.2063, 0.1768], ["O", "8f", 0.104, 0.4187, 0.5588], ["O", "8f", 0.1681, 0.2255, 0.3313], ["O", "8f", 0.2245, 0.1372, 0.7576], ["O", "8f", 0.2311, 0.4159, 0.9399], ["F", "8f", 0.0673, 0.0829, 0.4548]]}}, "notes_on_the_results": {"notes": ["Through its 6 O, Li shares edges with 6 Nd and 3 B, and corners with 4 Nd. Through its 7 O and 1 F, Nd1 shares edges with 1 Li, 8 Nd and 1 B, and corners with 1 Li, 2 Nd and 2 B. Through its 6 O and 2 F, Nd2 shares edges with 1 Li, 8 Nd and 1 B, and corners with 1 Li, 2 Nd and 2 B. Through its 6 O and 1 F, Nd3 shares edges with 1 Li and 7 Nd, and corners with 3 Nd and 3 B. Through its 3 O, B1 shares edges with 1 Li and 2 Nd, and corners with 4 Nd. Through its 3 O, B2 shares edges with 1 Li and 1 Nd, and corners with 5 Nd.", "The formation energy is relative to bcc Li, double hcp Nd, α-rhombohedral B, O₂ molecules and F₂ molecules.", "The relaxed crystal is itself among the listed phases, one from the Materials Project, and the Materials Project or the COD lists a sample in its space group.", "No moments survive from a start with parallel spins.", "The band gap is indirect, from the zone-boundary point k = (0.5, 0.5, 0) to Γ. The least direct gap lies at a point near k = (0.02, 0, −0.2). Here k is in the reciprocal axes of the conventional cell."]}, "run_times": {"relaxation_and_ground_state": ["The learned potential PET-OMat, first guess at the structure, which DFT may not use (50 atoms): 13 s on 4 vCPUs (AMD EPYC).", "Our DFT code, r²SCAN single point, 2 runs (50 atoms): 17 s (15 k-points, spin-polarised) and 25 s (72 k-points) on 16 vCPUs (AMD EPYC).", "Our DFT code, r²SCAN relaxation (50 atoms, 15 k-points, 6 steps): 22 s on 16 vCPUs (AMD EPYC).", "Our DFT code, r²SCAN single point with band energies, 3 runs (50 atoms, 15 k-points): from 18 s (bands at 20 k-points) to 34 s (bands at 40 k-points) on 16 vCPUs (AMD EPYC), summing to 79 s.", "Together these used 39 vCPU-minutes."]}}